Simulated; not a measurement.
{"formula": "YZr2Zn2", "space_group": "Cmcm", "property": "optical response and colour of a metal", "method": {"name": "r²SCAN", "program": "dft", "known_error": "In our tests on 21 metals, its reflectance near 633 nm missed the measured one by 4 percentage points in the median, but by 19 to 28 in copper, TiN and AuAl₂, and in an earlier test by 38 in VN."}, "notes": ["The spectrum is that of independent particles, without local fields or spin–orbit coupling. The free electrons' damping isn't calculated, but taken as 0.1 eV. The transitions between bands are smeared by 0.1 eV, and their lifetimes, which would smooth peaks and dips, are left out.", "A reflectance is a flat surface's at normal incidence, and the colour is that of its mirror reflection in daylight. They and ε are means over polarisations. The film is free-standing and has that mean ε, and the sunlight is AM1.5G. The sphere is far smaller than the wavelength, and a value for a range is a mean over photon energy.", "The lowest plasmon is taken as the first energy at which ε₁ rises through zero with an ε₂ under 2, or under 5 if that zero is sharp. The strongest peak of energy loss can lie far higher. Over 8 eV ε₁ often grazes zero, so the plasmon can be many eV wide, and another zero could have counted. Its energy hasn't been tested against measurement."], "values": {"unscreened_plasma_energy_of_free_electrons_eV": 2.48, "least_unscreened_plasma_energy_over_polarisations_eV": 1.7, "polarisation_of_plasmon_and_onset": "along a", "lowest_plasmon_eV": 14.47, "interband_onset_eV": null, "reflectance_percent": {"450 nm": 54, "550 nm": 55, "633 nm": 54, "650 nm": 54}, "permittivity_at_633_nm": {"ε1": 2.7, "ε2": 23}, "interband_ε2": {"0.5 eV": 47, "0.75 eV": 43, "1 eV": 39, "1.25 eV": 27, "1.5 eV": 26, "2 eV": 23, "3 eV": 15, "5 eV": 6.5}, "colour_CIELAB": {"L*": 79, "a*": -2, "b*": 0, "C*": 2}, "sunlight_absorbed_by_an_opaque_piece_percent": 43, "daylight_through_a_10_nm_film_percent": 20, "width_of_hyperbolic_range_eV": 0.0, "absorption_of_a_small_sphere_in_water_um2_per_um3": {"400 to 700 nm": 14, "700 to 1350 nm": 4.8}, "mean_interband_ε2_from_800_to_2500_nm": 36}, "structure": {"cell": {"a": 3.362, "b": 25.374, "c": 4.894}, "sites": [["Y", "4c", 0, 0.1464, 0.25], ["Zr", "4c", 0, 0.7676, 0.25], ["Zr", "4c", 0, 0.9547, 0.25], ["Zn", "4c", 0, 0.365, 0.25], ["Zn", "4c", 0, 0.5473, 0.25]], "relaxed_in": "r²SCAN", "starting_structure": "a calculated one from the Alexandria database"}, "ground_state": {"method": "r²SCAN", "program": "dft", "energy_above_hull_meV_per_atom": 48, "magnetic_order": "none"}, "notes_on_the_results": {"notes": ["The free electrons' plasma energy is 2.48 eV (3.0 along a, 1.7 along b and 2.6 along c). The plasmon is given for light polarised along a, where the crystal conducts best. That polarisation's ε₁ first rises through zero at 0.45 eV, but with an ε₂ of 39 that is too damped to count as a plasmon. The lowest zero that is sharp, or has little loss, is the plasmon at 14.47 eV.", "For light polarised along a, the ε₂ of the transitions between bands is already over 1 at 0.3 eV, the lowest energy that is looked at, so no onset is given. A clear window, in which it stays under 1 just above the plasmon, is looked for only where the plasmon lies under 5 eV.", "The absorption of a small sphere of it in water has no strong, clear peak between 0.5 and 5 eV, but rises to 81 μm² per μm³ by 5 eV. The sphere's plasmon needs ε₁ near −3.5 and a small ε₂.", "From 0.3 eV, the lowest energy that is looked at, to 0.45 eV, ε₁ is negative for one polarisation and positive for another, and that is the widest of several such stretches. But to count as hyperbolic it has to be larger in size than ε₂ in both, and no such range is 0.05 eV wide. Within that stretch it comes nearest at 0.40 eV, where ε is −11 + 41i along a, 15 + 61i along b and −1.1 + 76i along c."]}, "run_times": {"this_property": ["r²SCAN single point with independent-particle optics (10 atoms, 405 k-points, 150 bands, k·p interpolation between the k-points): 2.0 min on 4 vCPUs (AMD EPYC)."]}}